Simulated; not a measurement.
{"formula": "Tl4Cu3F10", "space_group": "I4/mmm", "property": "magnetic ground state among collinear orders", "method": {"name": "r²SCAN", "program": "dft", "known_error": "On oxides and halides that come out as metals without a U in our tests, it told rightly whether a magnet has a net moment or is an antiferromagnet in 25 of 44, and gave moments to 32 of 38 that have no magnetic order. Its competing phases and elements may have used any of our builds. Put on one zero, their energies agreed within 0.13 meV per atom in nine of ten, but about one magnetic run in fifty ended in another state."}, "notes": ["The moments are spins alone, and a site's is that within a sphere whose radius is about 0.4 of its atom's shortest bond.", "A label such as Cu1 counts that element's sites, in the structure's order.", "The values with spin–orbit coupling rest on a further run, with no atom moved and the spins started along c. All the others leave it out.", "Without a U, r²SCAN can turn an insulating oxide or halide with moments into a metal.", "r²SCAN can give a metal moments that are too large, or that the real one lacks, and can choose the wrong order."], "caution": "Some of these results are doubtful; see the notes after them.", "structure": {"cell": {"a": 4.094, "c": 30.555}, "sites": [["Tl", "4e", 0, 0, 0.2979], ["Tl", "4e", 0, 0, 0.4317], ["Cu", "2a", 0, 0, 0], ["Cu", "4e", 0, 0, 0.1363], ["F", "4c", 0, 0.5, 0], ["F", "4e", 0, 0, 0.0735], ["F", "4e", 0, 0, 0.1985], ["F", "8g", 0, 0.5, 0.138]], "relaxed_in": "r²SCAN", "starting_structure": "a calculated one from the Alexandria database"}, "values": {"magnetic_order": "ferromagnetic", "kind_of_order_is_decided_in_this_method": false, "net_moment_μB_per_formula_unit": 3.0, "magnetisation_T": 0.14, "site_moments_μB": {"Cu1": 0.63, "Cu2": 0.83, "F1": 0.07, "F2": 0.07, "F3": 0.08, "F4": 0.07}, "spin_polarisation_at_fermi_level_percent": -100, "whole_band_gap_of_the_insulating_spin_eV": 3.66, "with_spin_orbit": {"sizes_of_spin_moments_μB": {"Cu": {"from": 0.62, "to": 0.83}}, "net_spin_moment_μB_per_formula_unit": 2.99}, "without_it_on_the_same_k_points": {"sizes_of_spin_moments_μB": {"Cu": {"from": 0.63, "to": 0.83}}, "net_spin_moment_μB_per_formula_unit": 3.0}, "list_of_orders": [{"order": "parallel spins", "energy_meV_per_magnetic_atom": 0}, {"order": "spins opposed in none of the Cu1–Cu1 pairs at 4.09 Å, none of the Cu2–Cu2 pairs at 4.09 Å, none of the Cu1–Cu2 pairs at 4.17 Å and all of the Cu2–Cu2 pairs at 7.53 Å", "energy_meV_per_magnetic_atom": 0.1}, {"order": "spins opposed in none of the Cu1–Cu1 pairs at 4.09 Å, none of the Cu2–Cu2 pairs at 4.09 Å, half of the Cu1–Cu2 pairs at 4.17 Å and all of the Cu2–Cu2 pairs at 7.53 Å", "energy_meV_per_magnetic_atom": 2.5}, {"order": "spins opposed in all of the Cu1–Cu1 pairs at 4.09 Å, all of the Cu2–Cu2 pairs at 4.09 Å, all of the Cu1–Cu2 pairs at 4.17 Å and half of the Cu2–Cu2 pairs at 7.53 Å", "energy_meV_per_magnetic_atom": 50}]}, "ground_state": {"method": "r²SCAN", "program": "dft", "energy_above_hull_meV_per_atom": 23}, "notes_on_the_results": {"notes": ["By their coarse meshes of k-points, the list's energies can be several meV off.", "The polarisation is averaged over about 0.1 eV, and is negative since it favours the minority spin.", "The magnetic order is undecided, since the lowest states are too close to rank with confidence. One of them has opposed spins and no net moment, and the values are for another. The pairs that F bridges at over 140° are Cu–F–Cu at 4.09 Å (177 to 180°) and 4.16 Å (180°).", "This is the lowest state found from 12 collinear starts. The list's distances and energies, per Cu, are from rougher runs with fewer k-points, on the structure relaxed from parallel spins. With the two compared states relaxed and with the full k-points, the best other state lies 0.4 meV per Cu higher. The list leaves out further states, from +5.1 up.", "The Cu ions lie on a symmetry axis and, by a rough count from the net moment, may have their d level partly filled, and no run started from a Jahn–Teller distortion that alternates from ion to ion. So r²SCAN could have missed a gap that needs such a distortion, or an order of the orbitals or charges.", "It is a half-metal, with its gap in the majority spin."]}}